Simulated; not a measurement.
{"material": "amorphous Hf₂Si₂O₅N₂", "defect": "H in place of O", "method": "These results are calculated by density functional theory, in the hybrid HSE06 unless a key names another functional. The film is modelled by 6 periodic cells, with no surface, which were chosen from 12 for a low energy, a wide gap and few dangling bonds. First the learned potential PET-MAD-S 1.6 quenched them from the melt at about 70 K/ps, with springs to keep hot anions from pairing. r²SCAN then aged each by keeping whichever of over 100 local disturbances lowered it, and r²SCAN+rVV10 relaxed it to zero stress. Plain r²SCAN then relaxed its atoms once more. Each site is a random O atom of a cell. The film only relaxes about the defect, and isn't melted or annealed with it, so an impurity that was there during growth may be bonded otherwise. Our plane-wave PAW DFT code relaxed each charge at fixed volume and spin, first in r²SCAN (500 eV) from distorted starts and from the neighbouring charges' structures, and then in HSE06 (450 eV) from the best of those, at Γ. Spin–orbit coupling and zero-point motion are left out. Charged cells have Kumagai and Oba's correction, and vertical levels that of Gake et al., both in our own code, with the film's dielectric constants from perturbation theory in r²SCAN, at Γ in one to three of its cells. A carrier that is trapped away from the defect gets a point charge of its own, even in a neutral cell. With a distant carrier the correction is rough, and can be off by more than the error stated below.", "known_error": "In our tests, mostly on vacancies, H and main-group guests in oxides and nitrides, a site's thermodynamic level in HSE06 moved by 0.05 eV in VASP at the same structures (root mean square), by 0.2 in a cell four times as large, and by 0.2 with 60% more starts, which moved a mean of six sites by 0.1. Most hardly moved, and a few by 1 eV or more. Those starts moved HSE06's vertical levels by 0.4 eV, and formation energies in both HSE06 and r²SCAN by 0.2, apart from two sites in Si₃N₄. Where we compared them, HSE06's gaps of such cells lay from about 1.5 eV under measured ones (SiO₂ and AlN) to about 1 over (Nb₂O₅), so whether a level near an edge is in a real film's gap isn't settled.", "check_against_measurements": "We found no measured level of an identified defect in an amorphous nitride. In HSE06, eleven vertical levels in amorphous oxides were 0.9 eV from measured absorption, photoemission and detrapping energies (root mean square), which misses our bar of 0.6, though an absorption also has the attraction that these leave out. The error in a change was 1.2 eV, against 2.1 for predicting none. HSE06's thermodynamic levels in two silicate glasses failed against redox potentials in melts: under 80% of pairs were in order, and changes were worse than predicting none. A melt compensates each charge and these cells don't, and the errors follow the defect's charge, by about 1 eV for each unit.", "definitions": "A level is the Fermi level at which two relaxed charges are equal in energy, whatever barrier lies between them. A vertical level keeps the atoms of its first charge, and has no attraction between electron and hole. Each method's edges are its own highest filled and lowest empty levels of the same cell with nothing added. They can be tail states, and they and the film's own traps can lie on the miscoordinated atoms that a fast quench leaves. U is the level at which a charge gains an electron less that at which it loses one. It is given only at sites where every carrier is on or beside the defect, so its mean needn't be the difference of the mean levels. A carrier counts as spread if under about half of it lies in a sphere of 15 atoms' volume. So small a cell can't hold a shallow, hydrogen-like state. A state with no unpaired electron is spin-restricted. Each method has its own state of each charge, which is the lowest that it found, except that one with a spread carrier has to be 0.7 eV lower to count, and one with a carrier trapped elsewhere 0.5 eV. Charges that weren't tried can be lower, as the film itself can trap further carriers. A bond is any contact within 0.45 Å of the covalent radii's sum that no third atom bridges at over 80°. But two cations, or two anions, that have two N or O neighbours in common count as bonded only if they share a filled orbital near the gap. Formation energies have the Fermi level at the method's own valence edge, and exchange atoms with H₂ molecules and O₂ molecules. They leave out what the glass itself gained, where undoing the defect shows a gain. An atom's spin or share is that in its Voronoi cell. Where a state lists contacts between the film's cations, two that have an N or O neighbour in common appear only if they share a filled orbital near the gap. A real bond can be missing from that list.", "charges_tried": ["+1", "0", "−1"], "site": "4 of 6", "place_angstrom": [6.58, 9.43, 6.66], "bonds_of_the_O_that_was_there_in_r2scan": "Si at 1.64, Hf at 2.15, Hf at 2.42 Å", "the_host_cells_atoms_by_number_of_bonds_in_r2scan": {"Hf": {"5": 7, "6": 10, "7": 2, "9": 1}, "N": {"3": 12, "4": 8}, "O": {"2": 21, "3": 29}, "Si": {"4": 19, "5": 1}}, "structure_before_relaxing_made_from_the_r2scan_host": {"lattice_angstrom": [[10.876, -0.064, -0.208], [-0.064, 11.077, -0.252], [-0.207, -0.256, 11.695]], "positions_angstrom": {"Hf1": [4.78, 10.76, 4.33], "Hf2": [4.6, 4.97, 7.13], "Hf3": [8.33, 6.34, 6.22], "Hf4": [5.16, 3.08, 9.85], "Hf5": [0.09, 10.51, 6.63], "Hf6": [8.18, 7.62, 2.85], "Hf7": [7.34, 10.61, 2.22], "Hf8": [6.65, -0.38, 10.93], "Hf9": [1.3, 1.28, 0.93], "Hf10": [2.22, 3.99, 10.44], "Hf11": [4.92, 8.63, 1.07], "Hf12": [3.78, 6.69, 9.64], "Hf13": [10.32, 2.46, 8.62], "Hf14": [0.69, 7.73, 10.58], "Hf15": [10.52, 0.1, 3.29], "Hf16": [7.01, 2.77, 0.82], "Hf17": [1.5, 6.82, 6.31], "Hf18": [8.03, 11.08, 7.68], "Hf19": [4.77, 5.28, 1.6], "Hf20": [4.99, 7.99, 6.64], "N21": [1.23, 8.74, 6.93], "N22": [5.94, 4.15, 11.49], "N23": [5.22, 6.91, -0.14], "N24": [10.38, 5.94, 6.03], "N25": [1.42, 2.44, 9.31], "N26": [2.34, 0.2, 10.92], "N27": [2.92, 3.88, 3.04], "N28": [2.6, 6.42, 4.58], "N29": [2.5, 8.68, 9.62], "N30": [9.64, 3.83, 10.02], "N31": [3.97, 4.68, 9.17], "N32": [8.99, 10.16, 6.06], "N33": [3.35, 6.75, 7.4], "N34": [7.63, 6.15, 10.36], "N35": [4.21, 8.77, 4.86], "N36": [0.73, 7.76, 0.91], "N37": [2.93, 9.2, 0.6], "N38": [7.1, 5.98, 1.68], "N39": [9.95, 5.52, 0.33], "N40": [0.99, 3.45, 0.55], "O41": [4.41, 1.54, 3.95], "O42": [8.0, 5.79, 4.16], "O43": [3.06, 1.56, 1.74], "O44": [8.05, 7.36, 7.91], "O45": [10.43, 0.84, 11.08], "O46": [8.97, 2.98, 0.71], "O47": [1.92, 6.05, 10.22], "O48": [5.91, 6.26, 6.28], "O49": [10.16, 6.56, 9.58], "O50": [6.83, 10.48, 4.31], "O51": [2.95, 5.06, 0.72], "O52": [0.26, 1.72, 2.59], "O53": [1.83, -0.13, 8.32], "O54": [3.73, 4.13, 5.65], "O55": [3.91, 1.2, 8.81], "O56": [4.19, 7.27, 2.45], "O57": [6.6, 0.81, 1.16], "O58": [8.64, 1.17, 3.49], "O59": [5.48, 5.11, 3.51], "O60": [5.2, 10.19, 2.43], "O61": [0.64, 0.15, 5.17], "O62": [4.99, 0.52, 6.43], "O63": [2.11, 8.69, 3.16], "O64": [3.95, 9.69, 7.68], "O65": [9.67, 3.47, 4.57], "O66": [7.55, 3.47, 2.97], "O67": [4.72, 9.78, 11.01], "O68": [9.97, 7.06, 2.67], "O69": [0.77, 10.41, 1.72], "O70": [10.16, 0.51, 8.09], "O71": [6.14, -0.03, 8.81], "O72": [5.58, 7.3, 8.75], "O73": [7.81, 8.03, 4.84], "O74": [7.32, 2.53, 5.41], "O75": [7.0, 8.71, 1.55], "O76": [5.14, 3.16, 1.84], "O77": [10.6, 3.35, 6.96], "O78": [10.43, 9.32, 10.37], "O79": [1.26, 4.31, 5.27], "O80": [3.6, 2.69, 10.92], "O81": [8.03, 4.54, 6.93], "O82": [9.02, 9.62, 2.91], "O83": [6.49, 1.7, 10.66], "O84": [7.12, 8.82, 10.09], "O85": [5.87, 3.34, 7.69], "O86": [8.47, -0.17, 9.84], "O87": [0.91, 5.44, 2.44], "O88": [8.6, 10.68, 0.28], "O89": [8.11, 2.01, 7.83], "Si90": [10.18, 3.81, 0.02], "Si91": [-0.07, 6.49, 1.67], "Si92": [9.51, 10.56, 10.77], "Si93": [2.67, 4.69, 4.55], "Si94": [1.86, 4.35, 1.74], "Si95": [8.36, 2.63, 4.15], "Si96": [4.78, 0.11, 7.95], "Si97": [7.03, 5.05, 3.13], "Si98": [7.62, 9.53, 5.4], "Si99": [3.04, 9.82, 10.88], "Si100": [2.33, 9.36, 8.07], "Si101": [9.25, 5.5, 10.38], "Si102": [1.62, 9.0, 1.64], "Si103": [3.32, 7.76, 3.81], "Si104": [7.16, 7.45, 9.27], "Si105": [10.62, 4.28, 5.64], "Si106": [7.31, 3.11, 6.94], "Si107": [6.72, 6.01, -0.08], "Si108": [2.34, 1.04, 9.47], "Si109": [3.94, 2.45, 2.72], "H110": [6.58, 9.43, 6.66]}}, "gap_in_hse06_ev": 4.31, "gap_in_r2scan_ev": 3.32, "levels": [{"charges": "+1/0", "above_valence_edge_in_hse06_ev": 3.51, "below_conduction_edge_in_hse06_ev": 0.8, "above_valence_edge_in_r2scan_ev": 2.77, "notes_on_hse06": ["Here the spin changes on the atoms beside the H, and hardly on the H itself."]}, {"charges": "0/−1", "above_valence_edge_in_hse06_ev": 3.55, "below_conduction_edge_in_hse06_ev": 0.76, "above_valence_edge_in_r2scan_ev": 2.92, "notes_on_hse06": ["Here the spin changes on the atoms beside the H, and hardly on the H itself."]}], "vertical_levels": [{"from_charge": "0", "to_charge": "+1", "above_valence_edge_in_hse06_ev": 2.08, "below_conduction_edge_in_hse06_ev": 2.23}, {"from_charge": "−1", "to_charge": "0", "above_valence_edge_in_hse06_ev": 1.72, "below_conduction_edge_in_hse06_ev": 2.59}], "u_by_charge_in_hse06_ev": {"0": 0.04}, "states_in_hse06": [{"charge": "+1", "unpaired_electrons": 0, "lowest_of_the_charges_tried_at_fermi_levels": "below 3.51 eV", "formation_energy_in_hse06_ev": 2.35, "formation_energy_in_r2scan_ev": 3.18, "correction_included_in_hse06_ev": 0.09, "bonds_of_the_added_H": "Si at 1.53, Hf at 2.26 Å", "unpaired_electrons_tried_in_either_method": [0], "starts": {"HSE06": 1, "r²SCAN": 7}, "largest_force_ev_per_angstrom": 0.027, "relaxed_positions_of_atoms_that_moved_over_0.15_angstrom": {"Hf18": [8.11, 11.26, 7.78], "Hf20": [4.78, 7.84, 6.65], "N32": [8.86, 10.13, 6.25], "O44": [7.94, 7.46, 7.87], "O71": [6.2, -0.18, 8.72], "O79": [1.23, 4.48, 5.27], "O89": [8.17, 2.16, 7.9], "H110": [6.46, 9.35, 6.49]}}, {"charge": "0", "unpaired_electrons": 1, "carriers": "on or beside the defect", "lowest_of_the_charges_tried_at_fermi_levels": "above 3.51 eV and below 3.55 eV", "formation_energy_in_hse06_ev": 5.86, "formation_energy_in_r2scan_ev": 5.95, "bonds_of_the_added_H": "Si at 1.58, Hf at 2.10 Å", "atoms_with_most_spin": [{"atom": "Hf18", "spin": 0.31, "from_the_added_atom_angstrom": 2.9, "bonds": "O at 1.97, O at 2.01, O at 2.08, N at 2.12, O at 2.18 Å"}, {"atom": "Si98", "spin": 0.2, "from_the_added_atom_angstrom": 1.6, "bonds": "H at 1.58, O at 1.65, O at 1.67, N at 1.67 Å"}, {"atom": "H110", "spin": 0.14}], "unpaired_electrons_tried_in_either_method": [1], "starts": {"HSE06": 1, "r²SCAN": 10}, "largest_force_ev_per_angstrom": 0.022, "relaxed_positions_of_atoms_that_moved_over_0.15_angstrom": {"Hf18": [8.16, 11.22, 7.65], "Hf20": [4.79, 7.84, 6.6], "N32": [9.04, 9.94, 6.2], "O70": [10.25, 0.62, 7.99], "O71": [6.23, -0.16, 8.73], "O73": [7.69, 8.11, 4.9], "O77": [10.66, 3.5, 6.97], "O79": [1.22, 4.47, 5.27], "O89": [8.21, 2.16, 7.86], "Si98": [7.54, 9.62, 5.56], "H110": [6.38, 9.21, 6.56]}}, {"charge": "−1", "unpaired_electrons": 0, "carriers": "on or beside the defect", "lowest_of_the_charges_tried_at_fermi_levels": "above 3.55 eV", "formation_energy_in_hse06_ev": 9.41, "formation_energy_in_r2scan_ev": 8.87, "correction_included_in_hse06_ev": 0.2, "bonds_of_the_added_H": "Hf at 1.85 Å", "shortest_new_or_shortened_unbridged_contacts_between_the_films_cations": ["Hf18–Si98 at 2.52 Å"], "other_minima": [{"uncorrected_energy_over_this_in_hse06_ev": 0.31, "unpaired_electrons": 2, "carriers": "some trapped elsewhere in the film"}], "unpaired_electrons_tried_in_either_method": [0, 2], "starts": {"HSE06": 2, "r²SCAN": 17}, "largest_force_ev_per_angstrom": 0.024, "relaxed_positions_of_atoms_that_moved_over_0.15_angstrom": {"Hf5": [0.33, 10.64, 6.51], "Hf15": [10.53, 0.08, 3.48], "Hf18": [8.27, 11.21, 7.53], "Hf20": [4.73, 7.87, 6.45], "N32": [9.36, 10.44, 5.57], "N33": [3.21, 6.65, 7.48], "N35": [4.14, 8.83, 4.73], "O42": [7.91, 5.93, 4.18], "O55": [4.05, 1.1, 8.87], "O61": [1.06, 0.23, 5.08], "O63": [2.0, 8.58, 3.15], "O70": [10.34, 0.59, 8.01], "O71": [6.29, -0.13, 8.66], "O72": [5.55, 7.1, 8.7], "O73": [7.93, 8.22, 4.97], "O79": [1.22, 4.48, 5.28], "O84": [6.98, 8.74, 10.1], "O86": [8.53, -0.32, 9.71], "O89": [8.21, 2.13, 7.83], "Si98": [7.77, 9.8, 5.5], "H110": [6.18, 9.0, 6.62]}}]}